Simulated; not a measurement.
{"formula": "Ti2Ta4Si3C3", "space_group": "C2/c", "property": "electric field gradients and quadrupole couplings", "method": {"name": "r²SCAN", "program": "dft", "known_error": "In our tests on 74 crystals, 83 quadrupole couplings of various elements lay typically 10% from the measured ones, and within 25% four times in five, though small ones can be far off."}, "notes": ["The gradients are for atoms at rest. Vzz is the tensor's principal value of largest size. A coupling is the size of eQVzz/h, for the isotope's tabulated quadrupole moment Q (Stone, IAEA, INDC(NDS)-0833, 2021). A site's number counts its element's sites in the structure's order.", "Spin–orbit coupling is left out, which can move the gradients at and beside Ta. In our tests it moved some heavy elements' by next to nothing, and Bi's in Bi₂Se₃ by over half."], "caution": "Some of these results are doubtful; see the notes after them.", "values": {"sites": {"Ti": {"Vzz_1e21_V_per_m2": -0.36, "asymmetry": 0.54, "Vzz_axis": "at 55° to its shortest bond (to C)", "isotope": "49Ti", "quadrupole_coupling_size_MHz": 2.15, "highest_NQR_line_MHz": 0.446}, "Ta1": {"Vzz_1e21_V_per_m2": 4.18, "asymmetry": 0.38, "isotope": "181Ta", "quadrupole_coupling_size_MHz": 320, "highest_NQR_line_MHz": 67.6}, "Ta2": {"Vzz_1e21_V_per_m2": 3.96, "asymmetry": 0.64, "isotope": "181Ta", "quadrupole_coupling_size_MHz": 303, "highest_NQR_line_MHz": 62.2}, "Si1": {"Vzz_1e21_V_per_m2": -6.29, "asymmetry": 0.2}, "Si2": {"Vzz_1e21_V_per_m2": -6.22, "asymmetry": 0.24}, "C1": {"Vzz_1e21_V_per_m2": -0.07, "asymmetry": 0.2}, "C2": {"Vzz_1e21_V_per_m2": -0.11, "asymmetry": 0.56}}}, "structure": {"cell": {"a": 9.364, "b": 5.43, "c": 12.975, "beta": 103.93}, "sites": [["Ti", "8f", 0.0517, 0.0827, 0.9071], ["Ta", "8f", 0.1157, 0.4151, 0.0972], ["Ta", "8f", 0.2184, 0.4171, 0.4027], ["Si", "4e", 0, 0.6004, 0.25], ["Si", "8f", 0.1583, 0.0757, 0.2502], ["C", "4c", 0.25, 0.25, 0], ["C", "8f", 0.0828, 0.2482, 0.5]], "relaxed_in": "r²SCAN", "starting_structure": "a calculated one from the Open Quantum Materials Database"}, "ground_state": {"method": "r²SCAN", "program": "dft", "energy_above_hull_meV_per_atom": 77, "magnetic_order": "none"}, "notes_on_the_results": {"notes": ["At Ti, a coarser mesh of k-points changes the gradient by 6%.", "At Ta1, Ta2, Si1, Si2, C1 and C2, a coarser mesh of k-points may change the gradient by up to a quarter, or by 0.04 × 10²¹ V/m² where it is small."]}, "run_times": {"this_property": ["r²SCAN single point with electric field gradients, 2 runs (24 atoms): 14 s (288 k-points) and 29 s (576 k-points) on 16 vCPUs (AMD EPYC)."]}}